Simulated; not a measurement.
{"material": "Pm-3m SrMg(110) on I4₁/amd Sn(100)", "family": "joints between two conductors", "design": {"substrate": "Sn", "film": "SrMg", "fit": 1}, "method": "One abrupt interface between two stoichiometric slabs in vacuum, at 0 K, with the film strained to the substrate. Indices are on the axes of each space group's standard setting. Each crystal was relaxed beforehand in r²SCAN+rVV10 in VASP. The learned potential PET-MAD ranked its faces and endings, and with D3 chose the arrangement, and but for magnetic metals and some other magnets set the film's thinning and inner displacements and each slab's far face, which DFT holds as they are. r²SCAN+rVV10 in our DFT code (PAW, 480 eV, dipole correction) relaxed up to 6 Å on each side of the interface, and the same atoms of each slab alone, for up to three pairs of endings. The values are those of the pair with the highest work of separation less the cost of its two cuts, which is the potential's less what the bare slabs gain in DFT.", "check_against_measurements": {"summary": "The works were compared with published values for 30 pairs. The 6 pairs of solid elements, whose values rest on estimated surface energies, were 0.27 J/m² off (root mean square), but the 24 of a metal on a carbide, nitride or boride, mostly measured as liquid drops and then raised by 28% (the median by which the solid metals' calculated surface energies exceed their liquids' measured surface tensions), were 1.3 J/m² too high on average, and their differences hardly beat predicting none (1.15 against 1.26 J/m²). The work functions of 41 faces, nearly all of elements, were 0.31 eV off, and 0.11 eV too low on average. Works between other compounds, and the distance, are unchecked. About a fifth of the library was added after this comparison: most of its magnets, ordered alloys and semimetals, every crystal of over 24 atoms, and those with Pr, Nd or a noble gas.", "properties": {"work of separation": {"bar": "missed, with an error in a change of 1.18 J/m², against a bar of 0.45 and 1.44 for predicting no change", "least_change_taken_as_resolved": "1.45 J/m²"}, "contact potential": {"bar": "missed, with an error in a change of 0.41 eV, against a bar of 0.30 and 0.82 for predicting no change", "least_change_taken_as_resolved": "0.45 eV"}}}, "warnings": ["Nothing tests how far the two crystals would react in time, or whether this interface could be grown. Other faces, endings or oxygen contents can give very different values."], "substrate": {"formula": "Sn", "space_group": "I4_1/amd", "lattice_lengths_A": [5.836, 5.836, 3.185], "face": "(100)", "cells_in_the_ending": 1, "outer_planes_before_relaxing": "Sn₂, Sn₂ at 2.9 Å", "bare_work_function_eV": 4.07}, "film": {"formula": "SrMg", "space_group": "Pm-3m", "lattice_lengths_A": [4.179, 4.179, 4.179], "face": "(110)", "cells_in_the_ending": 1, "outer_planes_before_relaxing": "SrMg, SrMg at 3.0 Å", "on_the_relaxed_bare_face": "each element's outermost atom lies at a depth of 0.0 Å for Sr and 0.3 Å for Mg", "note": "The lattice lengths are the unstrained crystal's, and the bare levels the strained film's.", "bare_work_function_eV": 2.91}, "fit": "3 cells of SrMg(110) on 4 of Sn(100), with [1-10] along [010], in 74.4 Å² and 56 atoms; the film is strained by +1.6% and −1.2% in the plane and −0.7% along its normal", "values": {"work_of_separation_J_per_m2": 1.51, "shortest_distance_across_A": 3.0, "contact_potential_eV": -1.16}, "standard_errors": {}, "definitions": {"work_of_separation_J_per_m2": "The energy to part the interface into two relaxed slabs, with the film still strained.", "shortest_distance_across_A": "The shortest distance between an atom of the substrate and one of the film.", "contact_potential_eV": "The film's work function less the substrate's, on the bare faces that join."}, "search": ["the learned potential PET-MAD, with D3's dispersion, relaxed 32 placings, and has a work of separation of 1.48 J/m² for this one", "Sn ends, before relaxing and in one cell of its face, in Sn₂, Sn₂ at 2.9 Å", "SrMg ends, before relaxing and in one cell of its face, in SrMg, SrMg at 3.0 Å"], "other_endings": [], "bonding": "shortest distance across 3.00 Å (Mg–Sn, the film's atom first); contacts within 1.17 times their covalent radii and 0.7 Å of both atoms' shortest: Mg–Sn 8.1 per nm² at 3.00–3.08 Å, Sr–Sn 13.4 per nm² at 3.27–3.60 Å", "structure": {"cell_A": [[0.0, 5.836, 0.0], [-12.741, 0.0, 0.0], [0.0, 0.0, 33.6]], "symbols": "Sn Sn Sn Sn Sn Sn Sn Sn Sn Sn Sn Sn Sn Sn Sn Sn Sn Sn Sn Sn Sn Sn Sn Sn Sn Sn Sn Sn Sn Sn Sn Sn Sr Mg Sr Mg Sr Mg Sr Mg Sr Mg Sr Mg Sr Mg Sr Mg Sr Mg Sr Mg Sr Mg Sr Mg", "substrate_atoms": 32, "positions_from_the_learned_potential_A": [[-6.81, 2.92, 6.77], [-9.99, 0.0, 6.81], [-8.61, 5.84, 9.53], [-8.13, 2.92, 9.51], [-7.14, 2.91, 12.41], [-9.58, 0.09, 12.53], [-8.93, 0.21, 15.44], [-7.79, 3.13, 15.3], [-3.62, 2.92, 6.77], [-6.81, 0.0, 6.81], [-5.42, 5.84, 9.53], [-4.95, 2.92, 9.51], [-3.98, 2.81, 12.52], [-6.42, 5.82, 12.42], [-5.72, 5.67, 15.3], [-4.62, 2.74, 15.44], [-0.44, 2.92, 6.77], [-3.62, 0.0, 6.81], [-2.24, 5.84, 9.53], [-1.76, 2.92, 9.51], [-0.74, 2.9, 12.41], [-3.22, 5.73, 12.49], [-2.57, 5.51, 15.43], [-1.39, 2.72, 15.27], [-9.99, 2.92, 6.77], [-0.44, 0.0, 6.81], [-11.79, 5.84, 9.53], [-11.32, 2.92, 9.51], [-10.33, 3.0, 12.47], [-0.07, 5.83, 12.41], [-12.12, 0.16, 15.25], [-10.96, 3.21, 15.4], [-2.57, 4.37, 26.83], [-4.69, 1.45, 26.58], [-2.57, 1.46, 23.83], [-4.69, 4.38, 23.94], [-2.55, 4.39, 20.92], [-4.71, 1.45, 20.95], [-2.58, 1.56, 18.12], [-4.6, 4.48, 17.9], [-6.82, 4.37, 26.83], [-8.94, 1.45, 26.58], [-6.82, 1.46, 23.83], [-8.94, 4.38, 23.94], [-6.81, 4.37, 20.9], [-8.92, 1.45, 20.95], [-6.81, 1.46, 18.01], [-9.02, 4.29, 17.88], [-11.07, 4.37, 26.83], [-0.45, 1.45, 26.58], [-11.06, 1.46, 23.83], [-0.44, 4.38, 23.94], [-11.08, 4.35, 20.92], [-0.44, 1.45, 20.99], [-11.05, 1.37, 18.12], [-0.43, 4.39, 17.71]], "relaxed_positions_A": [[-6.81, 2.92, 6.77], [-9.99, 0.0, 6.81], [-8.61, 5.84, 9.53], [-8.13, 2.92, 9.51], [-7.15, 2.91, 12.41], [-9.56, 0.09, 12.53], [-8.91, 0.22, 15.44], [-7.81, 3.11, 15.32], [-3.62, 2.92, 6.77], [-6.81, 0.0, 6.81], [-5.42, 5.84, 9.53], [-4.95, 2.92, 9.51], [-4.0, 2.81, 12.51], [-6.4, 5.83, 12.43], [-5.73, 5.68, 15.33], [-4.64, 2.72, 15.43], [-0.44, 2.92, 6.77], [-3.62, 0.0, 6.81], [-2.24, 5.84, 9.53], [-1.76, 2.92, 9.51], [-0.76, 2.9, 12.41], [-3.2, 5.74, 12.49], [-2.57, 5.49, 15.43], [-1.39, 2.73, 15.27], [-9.99, 2.92, 6.77], [-0.44, 0.0, 6.81], [-11.79, 5.84, 9.53], [-11.32, 2.92, 9.51], [-10.35, 3.0, 12.46], [-0.05, 5.84, 12.41], [-12.15, 0.16, 15.27], [-10.98, 3.23, 15.4], [-2.56, 4.37, 26.84], [-4.69, 1.45, 26.59], [-2.56, 1.46, 23.84], [-4.68, 4.38, 23.95], [-2.54, 4.39, 20.93], [-4.7, 1.45, 20.92], [-2.58, 1.55, 18.1], [-4.58, 4.47, 17.87], [-6.81, 4.37, 26.84], [-8.93, 1.45, 26.59], [-6.81, 1.46, 23.84], [-8.93, 4.38, 23.95], [-6.81, 4.38, 20.92], [-8.91, 1.46, 20.93], [-6.8, 1.46, 18.01], [-9.03, 4.29, 17.86], [-11.06, 4.37, 26.84], [-0.44, 1.45, 26.59], [-11.06, 1.46, 23.84], [-0.44, 4.38, 23.95], [-11.07, 4.36, 20.93], [-0.44, 1.46, 20.96], [-11.04, 1.38, 18.1], [-0.43, 4.38, 17.69]], "largest_force_eV_per_A": 0.019}, "run_times": ["structure search with the learned potential PET-MAD and D3 (56 atoms): 71 s on 16 vCPUs (AMD EPYC).", "r²SCAN+rVV10 relaxation of a slab in our DFT code, 2 runs (32 to 56 atoms): 71 to 73 s each on 16 vCPUs (AMD EPYC, Intel Xeon).", "r²SCAN+rVV10 single point of a slab in our DFT code, 2 runs (32 to 56 atoms): 38 to 163 s each on 16 vCPUs (AMD EPYC, Intel Xeon).", "r²SCAN+rVV10 relaxation of a slab in our DFT code (24 atoms): 55 s on 16 vCPUs (Intel Xeon).", "r²SCAN+rVV10 single point of a slab in our DFT code (24 atoms): 82 s on 16 vCPUs (Intel Xeon)."]}